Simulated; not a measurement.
{"material": "amorphous Sr₀.₅Ti₀.₅O₀.₉₁N₀.₃₉ on GaN", "family": "amorphous insulators on GaN and silicon carbide", "design": {"channel": "GaN", "host": "Ti", "guest": "Sr", "share": 0.5, "nitrogen": 0.3}, "what": "one cell of amorphous Sr₀.₅Ti₀.₅O₀.₉₁N₀.₃₉", "formula": "Sr23Ti23N18O42", "method": "Quenched from the melt with the learned potential PET-MAD, which also gave the vibrations, and relaxed with its cell in r²SCAN (our DFT code). The gap with vibrations is from one snapshot, so its difference from the gap at rest is noisy. A gap is at Γ. It passes over one filled level for every 20 anions, and up to as many empty ones that are spread over fewer than ten atoms. The optical permittivity is from r²SCAN in VASP.", "check_against_measurements": {"summary": "Barriers for holes were compared with 18 photoemission values from three groups, mostly of simple oxides on GaN. A change of insulator within one group's values was 0.63 eV off, against 1.03 eV for predicting no change, but among the metal oxides alone it was hardly better than predicting no change. Barriers for electrons failed the same check (1.6 eV off, no better than no change), and oxynitrides, the interface's own dipole and the other properties are unchecked.", "properties": {"barrier for holes": {"bar": "missed, with an error in a change of 0.63 eV, where 0.5 was allowed and predicting no change gives 1.03", "least_change_taken_as_resolved": "0.65 eV"}}, "failed": {"barrier for electrons": "an error in a change of 1.63 eV, against a bar of 0.50 and 1.60 for predicting no change"}}, "known_limit": "Against 12 measured cases on GaN and SiC, ten of this method's conduction edges were within about 0.8 eV, as often high as low. MgO's was about 3 eV too low, and that of an oxide of Al and Ti 1.5 eV too high. So a change in the barrier for electrons between insulators was no better than predicting none.", "caveats": ["By our own rule, a cell is partly crystallised if its cations' strongest Bragg peak is over half a perfect crystal's. Glassy ones have 0.15 to 0.4 of it, and some lie between.", "The hybrid's gaps of these glasses can miss those of real films by about 2 eV either way. Silica's is 9.9 eV against a measured 8.9 (Afanas'ev and Stesmans, 2000), and MgO's barriers on GaN are 2.3 eV for holes and 0.1 for electrons, against a measured 1.2 and 2.8 (Supardan and colleagues, 2019)."], "quench_ps": 13.8, "partly_crystallised": false, "density_g_cm3": 3.905, "optical_permittivity_zz": 4.102, "gap_ev": {"r2scan": 2.865, "hse06": 3.675, "dielectric_dependent_pbe0": 4.369, "dielectric_dependent_pbe0_with_vibrations": 4.116}, "cations": {"Sr": {"anions_around": 5.957, "median_bond_angstrom": 2.582}, "Ti": {"anions_around": 4.391, "median_bond_angstrom": 1.887}}, "largest_force_left_ev_angstrom": 0.036, "structure_from_learned_potential": {"lattice_angstrom": [[11.981, 0.0, 0.0], [0.0, 11.981, 0.0], [0.0, 0.0, 11.981]], "sites_fractional": [["O", 0.7141, 0.4721, 0.5699], ["O", 0.3416, 0.3058, 0.0318], ["O", 0.2829, 0.9442, 0.9562], ["Ti", 0.4035, 0.6011, 0.0662], ["N", 0.3497, 0.5282, 0.1887], ["O", 0.3851, 0.0518, 0.1469], ["Ti", 0.6905, 0.3123, 0.8926], ["Ti", 0.8404, 0.7713, 0.6137], ["Sr", 0.8232, 0.8846, 0.0177], ["O", 0.9552, 0.1044, 0.3777], ["Sr", 0.536, 0.1739, 0.114], ["O", 0.9948, 0.8796, 0.4172], ["N", 0.0229, 0.5242, 0.168], ["Ti", 0.9866, 0.6541, 0.0876], ["Ti", 0.9861, 0.2316, 0.9682], ["O", 0.7463, 0.7235, 0.4906], ["Sr", 0.8832, 0.7406, 0.3133], ["Ti", 0.3348, 0.327, 0.61], ["O", 0.5752, 0.5817, 0.3936], ["O", 0.3891, 0.7328, 0.5506], ["Sr", 0.5771, 0.4735, 0.2167], ["Sr", 0.1861, 0.0792, 0.7084], ["Sr", 0.2149, 0.7043, 0.2396], ["Ti", 0.391, 0.0443, 0.5256], ["N", 0.0481, 0.207, 0.8278], ["N", 0.1518, 0.4448, 0.8078], ["Sr", 0.5581, 0.5205, 0.702], ["O", 0.7614, 0.0166, 0.4291], ["O", 0.0771, 0.3478, 0.3293], ["N", 0.4238, 0.3448, 0.7762], ["Sr", 0.1313, 0.1726, 0.4418], ["O", 0.8245, 0.5389, 0.3663], ["O", 0.3296, 0.8793, 0.7439], ["O", 0.0837, 0.3031, 0.0786], ["Ti", 0.4291, 0.3843, 0.9327], ["N", 0.3631, 0.5341, 0.9133], ["Sr", 0.4799, 0.8611, 0.101], ["N", 0.4965, 0.9343, 0.5539], ["O", 0.1762, 0.632, 0.4226], ["Sr", 0.2894, 0.3385, 0.2385], ["N", 0.1908, 0.2808, 0.622], ["O", 0.0622, 0.6465, 0.9558], ["O", 0.9735, 0.7009, 0.5925], ["Ti", 0.2754, 0.5263, 0.767], ["Sr", 0.6533, 0.0738, 0.5918], ["Sr", 0.174, 0.4704, 0.0112], ["Sr", 0.5183, 0.8015, 0.3978], ["N", 0.5793, 0.3772, 0.9901], ["O", 0.8384, 0.6792, 0.0765], ["N", 0.4121, 0.103, 0.381], ["Ti", 0.7136, 0.5752, 0.4571], ["O", 0.0359, 0.7779, 0.1658], ["Sr", 0.6987, 0.5944, 0.9626], ["Ti", 0.9267, 0.9948, 0.4839], ["O", 0.4888, 0.3017, 0.2689], ["O", 0.8274, 0.9142, 0.2179], ["Ti", 0.4473, 0.8251, 0.6552], ["Ti", 0.4665, 0.1985, 0.7591], ["N", 0.6239, 0.1783, 0.8123], ["O", 0.7159, 0.1413, 0.2274], ["O", 0.553, 0.7279, 0.7238], ["O", 0.326, 0.7304, 0.0665], ["Ti", 0.0027, 0.3721, 0.1991], ["Sr", 0.3601, 0.5581, 0.4433], ["O", 0.8004, 0.2329, 0.6213], ["O", 0.3588, 0.3482, 0.4521], ["O", 0.2035, 0.6549, 0.7338], ["O", 0.5492, 0.6325, 0.0956], ["Ti", 0.0806, 0.3338, 0.7266], ["O", 0.0174, 0.0584, 0.5908], ["Sr", 0.0223, 0.9849, 0.2265], ["Ti", 0.6657, 0.8172, 0.7995], ["N", 0.3528, 0.1186, 0.8288], ["Ti", 0.8077, 0.3788, 0.6631], ["O", 0.1923, 0.0877, 0.2568], ["O", 0.5486, 0.9435, 0.7775], ["O", 0.596, 0.92, 0.258], ["Ti", 0.8157, 0.1722, 0.0943], ["Ti", 0.4794, 0.2435, 0.4106], ["O", 0.7099, 0.0743, 0.0219], ["N", 0.9486, 0.1023, 0.0534], ["Sr", 0.2389, 0.1295, 0.0238], ["N", 0.7322, 0.4247, 0.7968], ["Ti", 0.6353, 0.0416, 0.8864], ["O", 0.3405, 0.8642, 0.2915], ["O", 0.6495, 0.792, 0.9438], ["O", 0.5073, 0.0132, 0.9711], ["O", 0.7561, 0.9577, 0.8308], ["O", 0.3515, 0.4886, 0.6318], ["Sr", 0.8047, 0.242, 0.3888], ["Sr", 0.8853, 0.0939, 0.7432], ["Ti", 0.3266, 0.017, 0.2769], ["Sr", 0.223, 0.7654, 0.9022], ["O", 0.8384, 0.9256, 0.61], ["Sr", 0.1716, 0.7842, 0.5499], ["N", 0.7897, 0.7286, 0.7529], ["Ti", 0.7202, 0.9974, 0.2835], ["O", 0.2474, 0.0012, 0.5299], ["N", 0.429, 0.1855, 0.6033], ["O", 0.6171, 0.233, 0.4582], ["Ti", 0.3953, 0.9779, 0.8605], ["Sr", 0.995, 0.5973, 0.7671], ["O", 0.8663, 0.302, 0.1979], ["Sr", 0.0274, 0.5103, 0.4622], ["N", 0.8316, 0.2704, 0.9669], ["N", 0.9599, 0.4144, 0.6557]]}, "structure_after_r2scan": {"lattice_angstrom": [[11.875, 0.312, -0.148], [0.312, 11.707, -0.097], [-0.148, -0.097, 12.371]], "sites_fractional": [["O", 0.7132, 0.4768, 0.5737], ["O", 0.3414, 0.3064, 0.0261], ["O", 0.2993, 0.9377, 0.9552], ["Ti", 0.3963, 0.6012, 0.0689], ["N", 0.35, 0.5256, 0.1864], ["O", 0.3783, 0.0607, 0.1496], ["Ti", 0.6883, 0.3091, 0.8906], ["Ti", 0.842, 0.7748, 0.5982], ["Sr", 0.8188, 0.8849, 0.0269], ["O", 0.9538, 0.1123, 0.3871], ["Sr", 0.5308, 0.1736, 0.1068], ["O", 0.9913, 0.8773, 0.4153], ["N", 0.0305, 0.525, 0.1628], ["Ti", 0.9864, 0.6589, 0.0888], ["Ti", 0.9868, 0.2284, 0.9713], ["O", 0.7452, 0.7251, 0.4784], ["Sr", 0.8805, 0.7378, 0.3077], ["Ti", 0.3281, 0.3258, 0.6047], ["O", 0.5773, 0.5797, 0.3901], ["O", 0.3935, 0.7311, 0.5493], ["Sr", 0.5669, 0.4703, 0.2197], ["Sr", 0.1964, 0.0702, 0.7048], ["Sr", 0.2148, 0.7039, 0.2442], ["Ti", 0.3971, 0.0437, 0.5259], ["N", 0.0519, 0.2016, 0.8344], ["N", 0.1508, 0.4439, 0.8088], ["Sr", 0.5534, 0.5166, 0.6983], ["O", 0.7584, 0.0273, 0.4227], ["O", 0.076, 0.3498, 0.3265], ["N", 0.4147, 0.3517, 0.7786], ["Sr", 0.1308, 0.1741, 0.4468], ["O", 0.8291, 0.5213, 0.3747], ["O", 0.3338, 0.8817, 0.7417], ["O", 0.0844, 0.2999, 0.0824], ["Ti", 0.425, 0.3853, 0.9313], ["N", 0.3524, 0.5388, 0.9179], ["Sr", 0.4681, 0.8613, 0.1049], ["N", 0.5063, 0.9312, 0.5618], ["O", 0.1774, 0.63, 0.4214], ["Sr", 0.2776, 0.3378, 0.2323], ["N", 0.186, 0.28, 0.624], ["O", 0.0506, 0.6552, 0.9555], ["O", 0.9779, 0.6972, 0.5825], ["Ti", 0.274, 0.5206, 0.77], ["Sr", 0.6552, 0.0875, 0.5832], ["Sr", 0.1686, 0.4657, 0.006], ["Sr", 0.5272, 0.8066, 0.399], ["N", 0.5772, 0.3751, 0.987], ["O", 0.8352, 0.6812, 0.093], ["N", 0.427, 0.0939, 0.3851], ["Ti", 0.716, 0.5715, 0.4569], ["O", 0.034, 0.782, 0.1684], ["Sr", 0.6994, 0.5797, 0.9822], ["Ti", 0.926, 0.9981, 0.4838], ["O", 0.4782, 0.2981, 0.2659], ["O", 0.8292, 0.921, 0.2197], ["Ti", 0.4515, 0.8217, 0.6538], ["Ti", 0.4641, 0.2005, 0.7603], ["N", 0.6234, 0.1772, 0.8076], ["O", 0.7129, 0.1495, 0.222], ["O", 0.5584, 0.7212, 0.7238], ["O", 0.3121, 0.7324, 0.0739], ["Ti", 0.0009, 0.3751, 0.199], ["Sr", 0.3641, 0.556, 0.4468], ["O", 0.8026, 0.23, 0.6254], ["O", 0.346, 0.3423, 0.4502], ["O", 0.2008, 0.6559, 0.7378], ["O", 0.5434, 0.6343, 0.0996], ["Ti", 0.0801, 0.3297, 0.7331], ["O", 0.0237, 0.0437, 0.5926], ["Sr", 0.0217, 0.9906, 0.2337], ["Ti", 0.6758, 0.8086, 0.7949], ["N", 0.3591, 0.1173, 0.8316], ["Ti", 0.8056, 0.3789, 0.6671], ["O", 0.1918, 0.0904, 0.274], ["O", 0.5552, 0.9382, 0.7816], ["O", 0.5974, 0.9204, 0.2543], ["Ti", 0.8138, 0.1819, 0.0936], ["Ti", 0.4748, 0.2456, 0.4028], ["O", 0.708, 0.0915, 0.0155], ["N", 0.9469, 0.1021, 0.0565], ["Sr", 0.2422, 0.13, 0.01], ["N", 0.7244, 0.4203, 0.7963], ["Ti", 0.6398, 0.0393, 0.8841], ["O", 0.3468, 0.8649, 0.2873], ["O", 0.6703, 0.7719, 0.9318], ["O", 0.5193, 0.0007, 0.9729], ["O", 0.7659, 0.9524, 0.8394], ["O", 0.3421, 0.4867, 0.6295], ["Sr", 0.7998, 0.2558, 0.382], ["Sr", 0.8912, 0.0837, 0.7423], ["Ti", 0.3315, 0.0212, 0.279], ["Sr", 0.2212, 0.7636, 0.9042], ["O", 0.8338, 0.9339, 0.6021], ["Sr", 0.1675, 0.7863, 0.5474], ["N", 0.8003, 0.7298, 0.7305], ["Ti", 0.7167, 0.0045, 0.2816], ["O", 0.2543, 0.0015, 0.5267], ["N", 0.4287, 0.1838, 0.6086], ["O", 0.6115, 0.2546, 0.4579], ["Ti", 0.4065, 0.9714, 0.8603], ["Sr", 0.9922, 0.606, 0.764], ["O", 0.8618, 0.311, 0.1962], ["Sr", 0.035, 0.5067, 0.4737], ["N", 0.8339, 0.2804, 0.9701], ["N", 0.9571, 0.4146, 0.6657]]}, "run_times": ["r²SCAN and HSE06 on the channel's crystal in our DFT code (4 atoms): 11 s on 16 vCPUs (Intel Xeon).", "melt, quench and vibrations of the glass with PET-MAD, 6 runs (106 atoms): 2,241 to 2,331 s each on 4 vCPUs (AMD EPYC).", "r²SCAN relaxation of the glass in our DFT code, 6 runs (106 atoms): 180 to 660 s each on 16 vCPUs (AMD EPYC, Intel Xeon).", "levels of the glass in our DFT code, once with HSE06 and twice with dielectric-dependent PBE0, 6 runs (106 atoms): 313 to 678 s each on 16 vCPUs (AMD EPYC, Intel Xeon).", "melt and quench of the insulator on the channel with PET-MAD, 10 runs (291 atoms): 719 to 1,641 s each on 16 vCPUs (AMD EPYC, Intel Xeon).", "r²SCAN relaxation of the stack in our DFT code, 10 runs (381 atoms): 580 to 1,296 s each on 16 vCPUs (AMD EPYC, Intel Xeon)."]}